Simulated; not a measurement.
{"series": "CH2C* + O* → CHC* + OH*, on the clean faces of conductors", "what_changes": "the face", "about": "These values are gathered from the members' own records, and the series may have further members that aren't given here. A pair of members is compared in the methods that have both. The methods disagree on it if two put it in opposite orders, each by more than any stated margin, and it's otherwise too close to tell if one is within that margin. Signs are counted likewise. A percentage is null where the mean size is within the margin. Agreement between methods doesn't show that they're right.", "quantities": [{"quantity": "the reaction's energy, in eV", "methods_and_checks": ["Plane-wave PAW DFT. rev-vdW-DF2 made the structures and vibrations, from starts that learned potentials proposed, and r²SCAN+rVV10, optB88-vdW and RPBE are single points on those structures. optB88-vdW is close kin to rev-vdW-DF2, so their agreement shows little, and RPBE has no dispersion, so it binds large fragments too weakly. A star marks what is adsorbed. Each fragment is alone in its cell on a clean face, where a film that grows is crowded and rough. Energies are electronic, with no zero-point energy unless they say so. Against 9 binding energies of H, O and small molecules on Ru, Rh and Ir, derived from measurements, the mean absolute error was 0.33 eV (29% of the mean size) in rev-vdW-DF2, 0.49 (43%) in r²SCAN+rVV10, 0.33 (29%) in optB88-vdW and 0.29 (25%) in RPBE. In rev-vdW-DF2, all of them were too strong. RPBE's error is mostly that of NH₃ and two alkanes, which it binds too weakly or not at all. In rev-vdW-DF2, 7 differences between them of over 0.2 eV (0.61 on average) were 25% off, and 100% had the right sign. So rev-vdW-DF2 missed our pass mark (0.2 eV and 25%, with differences under 50% off and 85% right in sign). Trends between faces are barely tested. No measured case had a halogen, a precursor or a large ligand, or was on Mo or a compound."], "members": [{"member": "Co(0001)", "rev-vdW-DF2": 0.1, "r²SCAN+rVV10": -0.29, "optB88-vdW": 0.19, "RPBE": 0.22}, {"member": "Cu(111)", "rev-vdW-DF2": -0.23, "r²SCAN+rVV10": -0.42, "optB88-vdW": -0.16, "RPBE": -0.07}, {"member": "Ir(100)", "rev-vdW-DF2": -0.36, "r²SCAN+rVV10": -0.45, "optB88-vdW": -0.34, "RPBE": -0.3}, {"member": "Ir(111)", "rev-vdW-DF2": 0.92, "r²SCAN+rVV10": 0.87, "optB88-vdW": 0.97, "RPBE": 0.95}, {"member": "Ir(211)", "rev-vdW-DF2": -0.33, "r²SCAN+rVV10": -0.44, "optB88-vdW": -0.22, "RPBE": -0.11}, {"member": "Mo(110)", "rev-vdW-DF2": 0.17, "r²SCAN+rVV10": 0.12, "optB88-vdW": 0.22, "RPBE": 0.23}, {"member": "Mo(111)", "rev-vdW-DF2": -0.05, "r²SCAN+rVV10": -0.18, "optB88-vdW": 0.04, "RPBE": -0.1}, {"member": "Mo(321)", "rev-vdW-DF2": 0.07, "r²SCAN+rVV10": 0.05, "optB88-vdW": 0.08, "RPBE": -0.08}, {"member": "Ni(111)", "rev-vdW-DF2": 0.19, "r²SCAN+rVV10": -0.07, "optB88-vdW": 0.27, "RPBE": 0.34}, {"member": "Pt(111)", "rev-vdW-DF2": 0.9, "r²SCAN+rVV10": 0.91, "optB88-vdW": 0.96, "RPBE": 0.93}, {"member": "Rh(100)", "rev-vdW-DF2": -0.18, "r²SCAN+rVV10": -0.22, "optB88-vdW": -0.17, "RPBE": -0.21}, {"member": "Rh(111)", "rev-vdW-DF2": 0.62, "r²SCAN+rVV10": 0.53, "optB88-vdW": 0.72, "RPBE": 0.79}, {"member": "Rh(211)", "rev-vdW-DF2": -0.63, "r²SCAN+rVV10": -0.72, "optB88-vdW": -0.59, "RPBE": -0.59}, {"member": "Ru(0001)", "rev-vdW-DF2": 0.63, "r²SCAN+rVV10": 0.63, "optB88-vdW": 0.73, "RPBE": 0.72}, {"member": "Ru(10-11)", "rev-vdW-DF2": 0.28, "r²SCAN+rVV10": 0.19, "optB88-vdW": 0.35, "RPBE": 0.39}, {"member": "Ru(10-15)", "rev-vdW-DF2": -0.1, "r²SCAN+rVV10": -0.12, "optB88-vdW": -0.1, "RPBE": -0.15}, {"member": "W(110)", "rev-vdW-DF2": 0.17, "r²SCAN+rVV10": 0.09, "optB88-vdW": 0.22, "RPBE": 0.2}], "agreement": {"margin": 0.05, "all methods but RPBE": {"on_each_member's_sign": {"agree": 13, "disagree": 2, "too_close_to_tell": 2}, "on_each_pair's_order": {"agree": 114, "disagree": 6, "too_close_to_tell": 16}}, "all methods": {"on_each_member's_sign": {"agree": 13, "disagree": 3, "too_close_to_tell": 1}, "on_each_pair's_order": {"agree": 107, "disagree": 12, "too_close_to_tell": 17}}, "r²SCAN+rVV10 against rev-vdW-DF2": {"on_each_member's_sign": {"agree": 13, "disagree": 2, "too_close_to_tell": 2}, "on_each_pair's_order": {"agree": 118, "disagree": 4, "too_close_to_tell": 14}, "mean_difference": -0.0994, "mean_absolute_difference_as_percent_of_the_mean_size": 28.8, "mean_absolute_difference_in_changes_between_members_as_percent_of_their_mean_size": 20.5}, "optB88-vdW against rev-vdW-DF2": {"on_each_member's_sign": {"agree": 16, "disagree": 0, "too_close_to_tell": 1}, "on_each_pair's_order": {"agree": 123, "disagree": 0, "too_close_to_tell": 13}, "mean_difference": 0.0588, "mean_absolute_difference_as_percent_of_the_mean_size": 16.9, "mean_absolute_difference_in_changes_between_members_as_percent_of_their_mean_size": 8.0}, "RPBE against rev-vdW-DF2": {"on_each_member's_sign": {"agree": 15, "disagree": 1, "too_close_to_tell": 1}, "on_each_pair's_order": {"agree": 115, "disagree": 2, "too_close_to_tell": 19}, "mean_difference": 0.0582, "mean_absolute_difference_as_percent_of_the_mean_size": 26.1, "mean_absolute_difference_in_changes_between_members_as_percent_of_their_mean_size": 21.5}}}, {"quantity": "the barrier, as the rise from the reactants to the highest of them, the top and the products, in eV", "methods_and_checks": ["Plane-wave PAW DFT. rev-vdW-DF2 made the structures and vibrations, from starts that learned potentials proposed, and r²SCAN+rVV10, optB88-vdW and RPBE are single points on those structures. optB88-vdW is close kin to rev-vdW-DF2, so their agreement shows little, and RPBE has no dispersion, so it binds large fragments too weakly. A star marks what is adsorbed. Each fragment is alone in its cell on a clean face, where a film that grows is crowded and rough. Energies are electronic, with no zero-point energy unless they say so. Against 15 barriers of small molecules on Ru, Rh, Ir and NiAl, derived from measurements (three are those of functionals that match molecular beams, one of them RPBE), the mean absolute error was 0.41 eV (46% of the mean size) in rev-vdW-DF2, 0.50 (55%) in r²SCAN+rVV10, 0.35 (39%) in optB88-vdW and 0.16 (18%) in RPBE. On average rev-vdW-DF2 put the 7 from the gas 0.56 eV (77%) too low, the 5 splittings on the surface 0.29 eV (31%) too low and the 3 recombinations 0.28 eV (22%) too high. In rev-vdW-DF2, 29 differences between them of over 0.2 eV (0.87 on average) were 58% off, and 86% had the right sign. So rev-vdW-DF2 missed our pass mark (0.2 eV and 25%, with differences under 50% off and 85% right in sign). RPBE met it. Trends between faces are barely tested. No measured case had a halogen, a precursor or a large ligand, or was on Mo or a silicide."], "members": [{"member": "Co(0001)", "rev-vdW-DF2": 1.37, "r²SCAN+rVV10": 1.2, "optB88-vdW": 1.48, "RPBE": 1.51}, {"member": "Cu(111)", "rev-vdW-DF2": 0.75, "r²SCAN+rVV10": 0.81, "optB88-vdW": 0.79, "RPBE": 0.83}, {"member": "Ir(100)", "note": "The top has a second imaginary mode, of 135i cm⁻¹, so a lower structure may lie near.", "rev-vdW-DF2": 0.99, "r²SCAN+rVV10": 1.02, "optB88-vdW": 1.09, "RPBE": 1.12}, {"member": "Ir(111)", "rev-vdW-DF2": 1.61, "r²SCAN+rVV10": 1.71, "optB88-vdW": 1.64, "RPBE": 1.65}, {"member": "Ir(211)", "rev-vdW-DF2": 1.64, "r²SCAN+rVV10": 1.71, "optB88-vdW": 1.7, "RPBE": 1.94}, {"member": "Mo(110)", "note": "On the lowest proposed path DFT couldn't converge this step's saddle, so the barrier is only an estimate, which may be too high or too low.", "rev-vdW-DF2": 1.04, "r²SCAN+rVV10": 1.04, "optB88-vdW": 1.14, "RPBE": 1.13}, {"member": "Mo(111)", "rev-vdW-DF2": 0.92, "r²SCAN+rVV10": 0.89, "optB88-vdW": 1.02, "RPBE": 0.92}, {"member": "Mo(321)", "rev-vdW-DF2": 1.28, "r²SCAN+rVV10": 1.36, "optB88-vdW": 1.38, "RPBE": 1.35}, {"member": "Ni(111)", "rev-vdW-DF2": 1.41, "r²SCAN+rVV10": 1.3, "optB88-vdW": 1.45, "RPBE": 1.48}, {"member": "Pt(111)", "rev-vdW-DF2": 1.47, "r²SCAN+rVV10": 1.62, "RPBE": 1.48}, {"member": "Rh(100)", "rev-vdW-DF2": 0.88, "r²SCAN+rVV10": 0.95, "optB88-vdW": 0.96, "RPBE": 0.94}, {"member": "Rh(111)", "rev-vdW-DF2": 1.54, "r²SCAN+rVV10": 1.64, "optB88-vdW": 1.57, "RPBE": 1.59}, {"member": "Rh(211)", "rev-vdW-DF2": 1.19, "r²SCAN+rVV10": 1.24, "optB88-vdW": 1.18, "RPBE": 1.26}, {"member": "Ru(0001)", "rev-vdW-DF2": 1.84, "r²SCAN+rVV10": 1.95, "optB88-vdW": 1.89, "RPBE": 1.89}, {"member": "Ru(10-11)", "rev-vdW-DF2": 1.29, "r²SCAN+rVV10": 1.37, "optB88-vdW": 1.35, "RPBE": 1.39}, {"member": "Ru(10-15)", "rev-vdW-DF2": 1.47, "r²SCAN+rVV10": 1.56, "optB88-vdW": 1.52, "RPBE": 1.47}, {"member": "W(110)", "r²SCAN+rVV10": 1.6, "optB88-vdW": 1.55, "RPBE": 1.54}]}]}